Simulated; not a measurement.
{"material": "amorphous SiO₂/largely crystalline HfO₂ with an oxide layer of 75% La and 25% Sm", "family": "dipole layers between amorphous silica and largely crystalline hafnia", "design": {"dopant": "La", "codopant": "Sm", "share": 25}, "added_cations_1e14_per_cm2": {"La": 5.44, "Sm": 1.81}, "method": "Learned potentials made this structure. NEP89 quenched the two films, and PET-MAD relaxed them, and then, with every mass set to 25 u, melted the middle of the stack at 5000 K, held it at 3200 K for 4.5 ps, cooled it to 1400 K in 9 ps and then to 100 K, and relaxed it. r²SCAN in our DFT code at 500 eV (PAW, Γ point, dipole correction) then relaxed it for up to 12 steps, towards 0.12 eV/Å. Atoms tagged 0 stayed where the potentials put them, and those tagged 2 moved as one body. The undoped stacks' and crystalline oxides' values were calculated beforehand in our DFT code, with the same PAW files. A threshold shift is the vacuum step of a blank, which is the same stack with a layer of HfO₂, less this stack's. The learned potential is poor for open 4f shells, so it melted Y in place of Sm, and only the DFT relaxation tells the two apart. There Sm is trivalent, with its 4f electrons held in the core, so their levels are left out of the gap.", "check_against_measurements": "This method missed its check: for six elements, differences between mean shifts were 0.32 V off, where 0.25 was allowed and predicting no change gives 0.44. That supports a large change's direction, and not its size. The other quantities are unchecked. No measured shift was compared for Sm.", "limits": "There is no silicon channel, gate metal or fixed charge, and the layer was put at the interface by hand. The potentials have no explicit long-range electrostatics. PET-MAD's energies favour large dipoles more than r²SCAN's do, so it probably exaggerates differences between layers. The slab's free faces can set its gap. The melt's height is fixed by an assumed volume for each oxide, which the added thickness mostly repeats.", "note": "This is one small glass. Its step scatters from glass to glass by 0.6 to 1.2 V, depending on the layer, so only the mean of many is a prediction. A state's shares are as our DFT code divides it among the atoms, and another division would give other shares.", "caution": "Some of these results are doubtful; see the notes after them.", "zero_of_the_shifts": "The blank only adds HfO₂ to HfO₂, which should shift nothing, yet its vacuum step lies 0.26 ± 0.05 V from that of the stack with no layer, for an unknown cause. So the zero of these shifts is unsure by about that much, and those from the blank were mostly more negative than the measured ones.", "threshold_shift_of_all_cells_V": {"mean": -0.629, "standard_error": 0.072, "cells": 127, "mean_from_the_stack_with_no_layer": -0.373}, "r2SCAN": {"vacuum_step_hafnia_less_silica_eV": -1.23, "slab_gap_eV": 4.288, "highest_filled_state_shares": {"O": 0.95, "Si": 0.0, "Hf": 0.03, "La": 0.01, "Sm": 0.0}, "lowest_empty_state_shares": {"O": 0.39, "Si": 0.0, "Hf": 0.6, "La": 0.0, "Sm": 0.0}, "threshold_shift_V": -0.315, "largest_force_left_eV_per_angstrom": 0.071, "dopants": {"La": {"effective_coordination_number": 5.37, "oxygen_bond_angstrom": 2.42, "share_of_its_oxygens_on_Si": 0.54, "share_of_its_oxygens_on_Hf": 0.46}, "Sm": {"effective_coordination_number": 4.92, "oxygen_bond_angstrom": 2.292, "share_of_its_oxygens_on_Si": 0.78, "share_of_its_oxygens_on_Hf": 0.22}}, "Si_O_Si_bridges": 40, "oxygens_on_one_Si": 16, "O_O_bonds": 0}, "structure_from_the_learned_potentials": {"cell_angstrom": [10.5, 10.5, 30.0], "elements": "O Si Si Si O O O Si O O O O O O O Si O O Si Si O O Si O O Si O O Si O Si O Si O Si O O O Si O O O O O Si Si O O O Si O O O O Si O O Si O O O O O Si O Si O Si Si Si O O O O O Hf O Hf O O Hf Hf Hf Hf Hf O O O Hf O O O O Hf O Hf O O O O O O O O O O O O O Hf O Hf Hf O Hf Hf O O O O Hf Hf O O O Hf O O Hf O Hf Hf Hf O O O Hf O O O O Hf O O O O La La O La La O O O O O Sm O O Sm La La O O", "tags": "11101010011010101100010010001110100001111110111101101010100001010011101011112111111121212122222122121222122212212221111121112221112222112212212111111111111111111111", "positions_angstrom": [[10.267, 4.718, 14.23], [6.946, 9.562, 10.738], [2.567, 5.961, 11.371], [6.634, 8.382, 7.742], [5.923, 4.049, 16.42], [3.826, 2.789, 9.057], [8.197, 8.924, 11.565], [9.465, 2.589, 8.51], [0.504, 2.255, 8.046], [9.58, 6.769, 11.147], [3.517, 4.847, 10.731], [0.215, 10.23, 8.004], [8.698, 1.564, 12.77], [9.564, 5.928, 6.322], [7.183, 0.686, 10.798], [0.152, 10.073, 6.368], [0.76, 3.154, 12.159], [7.804, 3.426, 11.196], [8.408, 1.641, 6.073], [4.251, 2.934, 7.517], [5.741, 6.997, 7.744], [5.488, 7.093, 13.341], [5.97, 5.375, 7.665], [7.142, 5.053, 6.601], [6.606, 4.853, 13.927], [5.689, 0.572, 6.335], [8.088, 7.968, 7.199], [10.138, 7.206, 8.633], [1.577, 1.829, 11.643], [1.932, 5.458, 12.784], [6.593, 4.312, 10.624], [8.391, 1.663, 7.708], [3.913, 3.291, 10.58], [6.766, 9.087, 9.184], [2.854, 0.858, 6.381], [1.548, 0.157, 5.709], [4.211, 0.313, 5.665], [1.33, 1.085, 10.22], [0.258, 7.309, 10.126], [5.061, 5.244, 20.133], [5.429, 3.289, 11.105], [10.241, 8.198, 13.34], [3.124, 2.317, 11.57], [4.683, 4.481, 7.218], [8.065, 9.422, 16.55], [4.629, 8.194, 12.499], [8.027, 6.936, 13.295], [9.379, 2.011, 10.025], [3.076, 2.492, 6.456], [7.361, 3.727, 17.084], [1.469, 6.217, 10.233], [6.43, 4.784, 9.101], [0.821, 8.677, 10.73], [9.149, 4.119, 8.113], [6.704, 6.072, 12.922], [2.651, 0.53, 7.991], [3.393, 7.366, 11.711], [9.586, 7.378, 7.1], [9.504, 0.503, 5.674], [8.792, 3.213, 5.674], [6.974, 1.133, 5.484], [6.576, 5.749, 11.366], [6.045, 9.573, 6.829], [8.306, 1.84, 11.241], [5.433, 1.809, 7.372], [8.686, 4.574, 6.62], [1.37, 0.7, 12.769], [9.057, 7.754, 12.315], [1.067, 4.194, 13.434], [1.196, 0.878, 8.625], [8.553, 7.82, 16.774], [10.424, 8.464, 6.202], [8.368, 2.697, 20.883], [3.116, 2.879, 18.842], [1.25, 2.725, 20.761], [8.548, 6.659, 18.826], [10.07, 1.311, 22.7], [3.201, 4.28, 20.297], [6.61, 6.724, 18.391], [8.253, 5.235, 20.335], [4.49, 1.273, 19.36], [10.12, 4.11, 20.388], [9.935, 9.171, 20.4], [6.411, 9.528, 20.385], [6.57, 5.09, 24.089], [10.174, 7.963, 18.815], [4.821, 9.042, 24.453], [4.841, 2.786, 20.801], [4.821, 7.674, 22.983], [1.492, 9.572, 15.065], [3.065, 3.84, 22.503], [6.57, 6.558, 22.694], [10.073, 3.839, 22.506], [10.069, 5.088, 24.092], [3.068, 1.31, 22.698], [8.434, 1.312, 19.241], [4.817, 3.793, 24.454], [1.322, 9.039, 24.455], [4.714, 10.478, 20.998], [10.069, 6.558, 22.699], [4.794, 7.824, 20.84], [1.322, 3.792, 24.466], [1.319, 0.981, 24.516], [8.32, 0.985, 24.514], [4.593, 7.284, 16.701], [8.316, 6.237, 24.512], [6.577, 3.837, 22.506], [4.821, 0.983, 24.508], [3.103, 5.562, 18.637], [4.82, 2.424, 22.982], [6.577, 9.087, 22.5], [1.276, 1.728, 18.89], [1.319, 7.673, 22.98], [1.318, 6.235, 24.513], [8.32, 7.676, 22.981], [1.371, 6.68, 18.864], [5.159, 9.141, 18.775], [1.32, 8.197, 20.844], [9.965, 2.819, 18.786], [2.625, 0.343, 19.533], [10.07, 10.336, 24.086], [3.212, 9.138, 20.42], [10.399, 0.324, 19.35], [4.325, 1.047, 17.37], [3.071, 6.559, 22.698], [6.572, 10.339, 24.085], [10.072, 9.088, 22.499], [2.807, 8.111, 18.714], [6.633, 4.033, 20.426], [8.233, 7.919, 20.575], [1.319, 2.426, 22.989], [8.322, 2.428, 22.987], [3.069, 10.335, 24.085], [8.325, 3.793, 24.464], [8.317, 10.422, 20.718], [6.62, 9.238, 15.838], [3.069, 5.088, 24.09], [6.573, 1.31, 22.695], [9.26, 9.951, 15.57], [4.821, 6.236, 24.516], [8.323, 9.042, 24.456], [4.66, 7.018, 18.743], [3.069, 9.087, 22.498], [1.251, 2.014, 16.886], [10.195, 5.382, 18.754], [5.576, 9.031, 11.48], [6.863, 2.526, 14.15], [6.542, 6.597, 15.921], [6.448, 0.906, 19.489], [4.343, 9.636, 16.103], [3.749, 2.934, 16.171], [1.884, 3.362, 14.584], [4.981, 1.666, 14.796], [1.404, 5.31, 20.531], [7.137, 3.161, 18.601], [0.993, 6.465, 16.806], [1.712, 9.084, 12.688], [8.269, 2.73, 16.156], [8.12, 10.284, 17.892], [0.057, 8.049, 15.59], [10.497, 4.3, 16.526], [0.291, 1.055, 14.868], [8.229, 5.129, 17.11], [3.831, 9.119, 13.518]]}, "structure_after_r2SCAN": {"cell_angstrom": [10.5, 10.5, 30.0], "elements": "O Si Si Si O O O Si O O O O O O O Si O O Si Si O O Si O O Si O O Si O Si O Si O Si O O O Si O O O O O Si Si O O O Si O O O O Si O O Si O O O O O Si O Si O Si Si Si O O O O O Hf O Hf O O Hf Hf Hf Hf Hf O O O Hf O O O O Hf O Hf O O O O O O O O O O O O O Hf O Hf Hf O Hf Hf O O O O Hf Hf O O O Hf O O Hf O Hf Hf Hf O O O Hf O O O O Hf O O O O La La O La La O O O O O Sm O O Sm La La O O", "tags": "11101010011010101100010010001110100001111110111101101010100001010011101011112111111121212122222122121222122212212221111121112221112222112212212111111111111111111111", "positions_angstrom": [[10.011, 5.119, 13.886], [6.858, 9.651, 10.698], [2.548, 6.056, 11.288], [6.634, 8.382, 7.742], [5.299, 4.187, 16.131], [3.826, 2.789, 9.057], [8.103, 9.028, 11.511], [9.465, 2.589, 8.51], [0.504, 2.255, 8.046], [9.499, 6.84, 11.106], [3.526, 4.988, 10.584], [0.215, 10.23, 8.004], [8.595, 1.6, 12.748], [9.564, 5.928, 6.322], [7.083, 0.777, 10.75], [0.152, 10.073, 6.368], [0.578, 3.4, 11.89], [7.766, 3.45, 11.151], [8.408, 1.641, 6.073], [4.251, 2.934, 7.517], [5.741, 6.997, 7.744], [5.387, 7.131, 13.172], [5.97, 5.375, 7.665], [7.142, 5.053, 6.601], [6.5, 4.907, 13.796], [5.689, 0.572, 6.335], [8.088, 7.968, 7.199], [10.138, 7.206, 8.633], [1.442, 2.045, 11.571], [1.932, 5.532, 12.701], [6.577, 4.372, 10.627], [8.391, 1.663, 7.708], [3.868, 3.413, 10.543], [6.766, 9.087, 9.184], [2.854, 0.858, 6.381], [1.548, 0.157, 5.709], [4.211, 0.313, 5.665], [1.344, 1.129, 10.214], [0.204, 7.358, 10.114], [4.378, 5.333, 19.913], [5.365, 3.408, 11.166], [10.113, 8.384, 13.192], [2.994, 2.539, 11.553], [4.683, 4.481, 7.218], [7.452, 9.484, 16.279], [4.534, 8.284, 12.407], [7.932, 7.071, 13.262], [9.359, 2.002, 10.023], [3.076, 2.492, 6.456], [6.738, 3.82, 16.777], [1.4, 6.266, 10.206], [6.43, 4.784, 9.101], [0.733, 8.766, 10.617], [9.149, 4.119, 8.113], [6.669, 6.15, 12.844], [2.651, 0.53, 7.991], [3.343, 7.478, 11.567], [9.586, 7.378, 7.1], [9.504, 0.503, 5.674], [8.792, 3.213, 5.674], [6.974, 1.133, 5.484], [6.639, 5.84, 11.283], [6.045, 9.573, 6.829], [8.252, 1.875, 11.209], [5.433, 1.809, 7.372], [8.686, 4.574, 6.62], [1.173, 0.981, 12.74], [8.942, 7.844, 12.233], [0.79, 4.419, 13.21], [1.196, 0.878, 8.625], [7.9, 7.886, 16.562], [10.424, 8.464, 6.202], [7.668, 2.791, 20.589], [2.428, 2.981, 18.568], [0.562, 2.802, 20.479], [7.9, 6.751, 18.518], [9.366, 1.412, 22.399], [2.517, 4.361, 20.044], [5.944, 6.684, 18.141], [7.583, 5.331, 20.062], [3.808, 1.4, 19.101], [9.415, 4.196, 20.096], [9.246, 9.27, 20.082], [5.745, 9.635, 20.077], [5.866, 5.191, 23.787], [9.547, 8.076, 18.491], [4.117, 9.143, 24.152], [4.153, 2.889, 20.527], [4.117, 7.775, 22.681], [1.158, 9.714, 14.998], [2.362, 3.94, 22.201], [5.866, 6.659, 22.393], [9.369, 3.94, 22.204], [9.365, 5.189, 23.79], [2.364, 1.411, 22.396], [7.747, 1.41, 18.934], [4.113, 3.894, 24.152], [0.618, 9.14, 24.153], [4.01, 10.556, 20.667], [9.365, 6.659, 22.397], [4.076, 7.929, 20.544], [0.618, 3.893, 24.164], [0.615, 1.082, 24.214], [7.616, 1.086, 24.213], [3.918, 7.291, 16.469], [7.612, 6.338, 24.211], [5.873, 3.938, 22.204], [4.117, 1.084, 24.206], [2.44, 5.646, 18.431], [4.116, 2.525, 22.68], [5.873, 9.188, 22.198], [0.588, 1.83, 18.615], [0.615, 7.774, 22.679], [0.615, 6.336, 24.211], [7.616, 7.776, 22.679], [0.717, 6.75, 18.666], [4.608, 9.155, 18.438], [0.624, 8.273, 20.547], [9.276, 2.918, 18.502], [1.952, 0.42, 19.175], [9.366, 10.436, 23.784], [2.498, 9.238, 20.127], [9.722, 0.422, 19.057], [3.741, 1.175, 17.117], [2.368, 6.66, 22.397], [5.868, 10.44, 23.783], [9.368, 9.189, 22.197], [2.163, 8.196, 18.431], [5.97, 4.151, 20.126], [7.554, 8.022, 20.238], [0.615, 2.527, 22.688], [7.618, 2.529, 22.686], [2.365, 10.436, 23.783], [7.621, 3.894, 24.163], [7.64, 10.52, 20.416], [6.022, 9.306, 15.546], [2.365, 5.189, 23.788], [5.869, 1.411, 22.394], [8.692, 10.007, 15.345], [4.118, 6.336, 24.214], [7.619, 9.143, 24.154], [4.015, 7.057, 18.509], [2.365, 9.188, 22.196], [0.571, 2.181, 16.629], [9.534, 5.486, 18.494], [5.471, 9.188, 11.44], [6.293, 2.532, 13.847], [5.904, 6.678, 15.704], [5.764, 1.012, 19.209], [3.714, 9.657, 16.008], [3.158, 3.063, 15.949], [1.353, 3.48, 14.419], [4.39, 1.894, 14.488], [0.712, 5.383, 20.296], [6.469, 3.267, 18.295], [0.459, 6.443, 16.617], [1.596, 9.314, 12.589], [7.628, 2.792, 15.873], [7.455, 10.368, 17.614], [-0.392, 8.133, 15.455], [9.894, 4.418, 16.183], [-0.252, 1.129, 14.647], [7.629, 5.202, 16.818], [3.718, 9.155, 13.462]]}, "notes_on_the_results": {"known_limit": "Where our DFT code holds a lanthanide's 4f shell in the core, it uses pslibrary's PAW files with an added f projector. That projector was set by agreement with VASP, so a repeat in VASP isn't wholly independent. "}, "run_times": ["melt and quench of 2 cells with the learned potential PET-MAD, 64 runs (164 atoms): 2,258 to 6,462 s each on 4 vCPUs (AMD EPYC, Intel Xeon).", "r²SCAN relaxation in our DFT code, 128 runs (164 atoms): 135 to 974 s each on 16 vCPUs (AMD EPYC, Intel Xeon).", "HSE06 single point in our DFT code, 4 runs (164 atoms): 419 to 680 s each on 16 vCPUs (AMD EPYC, Intel Xeon)."]}